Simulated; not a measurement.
{"formula": "La5YN6", "space_group": "C2/m", "property": "Bader charges", "method": {"name": "r²SCAN, with Bader's analysis of the density", "program": "our DFT code", "known_error": "In our tests on over 100 crystals, our DFT code's and VASP's mean charges of an element differed by 0.01 e in the median, and by about 0.3 e at most, in perchlorates, where our DFT code's match a calculation with all the electrons."}, "notes": ["A Bader charge is not an oxidation state: in a salt it's usually smaller, and in an alloy it also counts how the atoms share the space.", "Our own script averages the atoms' charges, and gives any maximum of the density on a bond between two like atoms of a non-metal or metalloid to those atoms."], "caution": "The crystal's structure or ground state is in some doubt; see the notes after the results.", "values": {"mean_charges_e": {"La": 1.81, "Y": 1.98, "N": -1.84}, "mean_basin_volumes_Å3": {"La": 19.7, "Y": 14.2, "N": 17.2}}, "structure": {"cell": {"a": 6.42, "b": 11.121, "c": 6.408, "beta": 109.45}, "sites": [["La", "2a", 0, 0, 0], ["La", "4g", 0, 0.3361, 0], ["La", "4h", 0, 0.1673, 0.5], ["Y", "2d", 0, 0.5, 0.5], ["N", "4i", 0.2609, 0, 0.7464], ["N", "8j", 0.2417, 0.3397, 0.7436]], "relaxed_in": "r²SCAN", "starting_structure": "a calculated one from the Alexandria database"}, "ground_state": {"method": "r²SCAN", "program": "our DFT code", "energy_above_hull_meV_per_atom": 36, "magnetic_order": "none"}, "notes_on_the_results": {"notes": ["The remaining notes are on the crystal's structure and ground state.", "In r²SCAN, a gap as narrow as this crystal's is often half the real one, or less."]}, "run_times": {"this_property": ["Our DFT code, r²SCAN single point with Bader charges (12 atoms, 192 k-points): 22 s on 4 vCPUs (AMD EPYC)."]}}